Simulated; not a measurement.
{"formula": "HfZr3Rh4", "space_group": "P4/mmm", "property": "relaxed structure and formation energy", "method": {"name": "r²SCAN", "program": "dft", "known_error": "On alloys and other crystals with few anions or none in our tests, it missed measured formation enthalpies by 0.05 eV per atom and volumes by 1.5% on average. Its competing phases and elements may have used any of our builds. Put on one zero, their energies agreed within 0.13 meV per atom in nine of ten, but about one magnetic run in fifty ended in another state."}, "notes": ["A learned potential took the relaxation's first steps, and DFT finished it. No distortion of lower symmetry was looked for, except any that an order of spins or orbitals brings, so the crystal may be unstable against one.", "The values with spin–orbit coupling rest on a further run, with no atom moved. All the others leave it out.", "The hull is built from a list of measured and predicted phases of these elements, in the same method. Most of those were relaxed by a learned potential and then loosely by DFT, which in a few left the potential's cell as it was.", "In our tests the cohesive energies of 22 transition metals missed by 0.4 eV per atom on average, and a compound carries its elements' errors in proportion.", "The states at the Fermi level are averaged over about 0.1 eV.", "A label such as Zr1 counts that element's sites, in the structure's order.", "The formation energy is relative to hcp Hf, ω-Zr (lower in r²SCAN than its usual form) and fcc Rh.", "Our list of phases has no other structure of this formula, so none was compared."], "values": {"formation_energy_eV_per_atom": -0.817, "energy_above_hull_meV_per_atom": 88, "cohesive_energy_eV_per_atom": 6.47, "band_gap_eV": 0.0, "states_at_fermi_level_per_eV_per_atom": 0.94, "unenhanced_sommerfeld_coefficient_mJ_per_K2_per_mol_of_atoms": 2.22, "density_g_per_cm3": 10.22, "volume_Å3_per_atom": 17.55, "magnetic_order": "none", "formation_energy_with_spin_orbit_eV_per_atom": -0.819, "band_gap_with_spin_orbit_eV": 0.0, "states_at_fermi_level_with_spin_orbit_per_eV_per_atom": 0.93, "dimensions_of_bonding": 3, "is_polar": false, "nearest_neighbours_Å": {"Hf–Rh": 2.79, "Zr–Rh": 2.83}, "neighbours": {"Hf": "8 Rh at 2.79 Å, 4 Hf at 3.24 Å and 2 Zr at 3.33 Å", "Zr1": "8 Rh at 2.85 Å and 6 Zr (4 at 3.24 and 2 at 3.35 Å)", "Zr2": "8 Rh (4 at 2.83 and 4 at 2.87 Å), 5 Zr (4 at 3.24 and 1 at 3.35 Å) and 1 Hf at 3.33 Å", "Rh1": "4 Hf at 2.79 Å, 4 Zr at 2.87 Å and 5 Rh (1 at 3.19 and 4 at 3.24 Å)", "Rh2": "8 Zr (4 at 2.83 and 4 at 2.85 Å) and 4 Rh at 3.24 Å"}, "lowest_mixture_of_other_formulas": [{"formula": "HfZr2Rh3", "space_group": "Immm", "share_of_atoms": 0.5, "formation_energy_eV_per_atom": -0.914, "structure_is_from": "Alexandria"}, {"formula": "HfZr5Rh6", "space_group": "C2/m", "share_of_atoms": 0.5, "formation_energy_eV_per_atom": -0.897, "structure_is_by_analogy": true}], "energy_above_that_mixture_meV_per_atom": 88}, "structure": {"cell": {"a": 3.242, "c": 13.353}, "sites": [["Hf", "1a", 0, 0, 0], ["Zr", "1b", 0, 0, 0.5], ["Zr", "2g", 0, 0, 0.2494], ["Rh", "2h", 0.5, 0.5, 0.1195], ["Rh", "2h", 0.5, 0.5, 0.3735]], "relaxed_in": "r²SCAN", "before_relaxation": {"source": "a calculated one from the Alexandria database", "space_group": "P4/mmm", "cell": {"a": 3.288, "c": 13.196}, "sites": [["Hf", "1a", 0, 0, 0], ["Zr", "1b", 0, 0, 0.5], ["Zr", "2g", 0, 0, 0.2499], ["Rh", "2h", 0.5, 0.5, 0.1196], ["Rh", "2h", 0.5, 0.5, 0.3738]]}}, "notes_on_the_results": {"notes": ["No lower state came from starting with parallel or opposed spins. The first, coarse run had moments, which died in the relaxation."]}, "run_times": {"relaxation_and_ground_state": ["The learned potential PET-MAD, first guess at the structure, which DFT may not use (8 atoms): 13 s on 4 vCPUs (AMD EPYC).", "r²SCAN single point, 20 runs: from 8 s (8 atoms, 256 k-points, light settings) to 20 s (8 atoms, 256 k-points, spin-polarised, light settings) on 4 vCPUs, summing to 4.9 min.", "r²SCAN relaxation, 3 runs (8 atoms): from 14 s to 16 s (both of those: 256 k-points, spin-polarised, 6 steps) on 16 vCPUs (AMD EPYC), summing to 44 s.", "r²SCAN single point with band energies (8 atoms, 288 k-points, bands at 169 k-points): 22 s on 4 vCPUs (AMD EPYC).", "r²SCAN single point with density of states (8 atoms, 243 k-points, 1,944-point k-mesh for the density of states): 16 s on 4 vCPUs (AMD EPYC).", "r²SCAN+SOC single point with density of states (8 atoms, 243 k-points, 1,944-point k-mesh for the density of states): 33 s on 16 vCPUs (AMD EPYC).", "Together these used 44 vCPU-minutes."]}}